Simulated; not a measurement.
{"formula": "NbCoRhIn", "space_group": "F-43m", "property": "relaxed structure and formation energy", "method": {"name": "r²SCAN", "program": "dft", "known_error": "On magnetic metals in our tests, it missed measured formation enthalpies by 0.08 eV per atom and volumes by 2% on average. Its competing phases and elements may have used any of our builds. Put on one zero, their energies agreed within 0.13 meV per atom in nine of ten, but about one magnetic run in fifty ended in another state."}, "notes": ["A learned potential took the relaxation's first steps, and DFT finished it. No distortion of lower symmetry was looked for, except any that an order of spins or orbitals brings, so the crystal may be unstable against one.", "The hull is built from a list of measured and predicted phases of these elements, in the same method. Most of those were relaxed by a learned potential and then loosely by DFT, which in a few left the potential's cell as it was.", "In our tests the cohesive energies of 22 transition metals missed by 0.4 eV per atom on average, and a compound carries its elements' errors in proportion.", "The states at the Fermi level are averaged over about 0.1 eV.", "Our list of phases has no other structure of this formula, so none was compared.", "r²SCAN puts the magnetic metals Cr, Fe and Co too low in energy beside many of their compounds, so one that has been made can seem unstable, most of all where that element is among its competing phases. In our tests, the formation energies of CoSb, Co₂P, Zr₂Co, HfCo₂, FeGe, FeSi and Cr₃Si lay about 0.1 to 0.2 eV per atom above measured ones, but those of Pt's alloys with Cr or Fe (CrPt₃, FePt, FePt₃ and Fe₃Pt) lay about as far below.", "r²SCAN can give a metal moments that are too large, or that the real one lacks, and can choose the wrong order."], "structure": {"cell": {"a": 6.295}, "sites": [["Nb", "4a", 0, 0, 0], ["Co", "4c", 0.25, 0.25, 0.25], ["Rh", "4d", 0.75, 0.75, 0.75], ["In", "4b", 0.5, 0.5, 0.5]], "relaxed_in": "r²SCAN", "before_relaxation": {"source": "a calculated one from the Open Quantum Materials Database", "space_group": "F-43m", "cell": {"a": 6.324}, "sites": [["Nb", "4a", 0, 0, 0], ["Co", "4c", 0.25, 0.25, 0.25], ["Rh", "4d", 0.75, 0.75, 0.75], ["In", "4b", 0.5, 0.5, 0.5]]}}, "values": {"formation_energy_eV_per_atom": -0.34, "energy_above_hull_meV_per_atom": 0, "cohesive_energy_eV_per_atom": 5.09, "band_gap_eV": 0.0, "states_at_fermi_level_per_eV_per_atom": 0.14, "unenhanced_sommerfeld_coefficient_mJ_per_K2_per_mol_of_atoms": 0.32, "density_g_per_cm3": 9.84, "volume_Å3_per_atom": 15.59, "magnetic_order": "ferromagnetic", "kind_of_order_is_decided_in_this_method": true, "net_moment_μB_per_formula_unit": 2.0, "dimensions_of_bonding": 3, "is_polar": false, "nearest_neighbours_Å": {"Co–In": 2.73, "Nb–Co": 2.73, "Nb–Rh": 2.73}, "neighbours": {"Nb": "4 Co at 2.73 Å, 4 Rh at 2.73 Å and 6 In at 3.15 Å", "Co": "4 In at 2.73 Å, 4 Nb at 2.73 Å and 6 Rh at 3.15 Å", "Rh": "4 Nb at 2.73 Å, 4 In at 2.73 Å and 6 Co at 3.15 Å", "In": "4 Co at 2.73 Å, 4 Rh at 2.73 Å and 6 Nb at 3.15 Å"}, "lowest_mixture_of_other_formulas": [{"formula": "NbRh4In3", "space_group": "I4/mmm", "share_of_atoms": 0.5, "formation_energy_eV_per_atom": -0.533, "structure_is_from": "Alexandria"}, {"formula": "NbCo", "space_group": "Pm-3m", "share_of_atoms": 0.25, "formation_energy_eV_per_atom": -0.127, "structure_is_from": "the Materials Project"}, {"formula": "Co2NbIn", "space_group": "Fm-3m", "share_of_atoms": 0.25, "formation_energy_eV_per_atom": -0.133, "structure_is_by_analogy": true}], "energy_above_that_mixture_meV_per_atom": -8}, "notes_on_the_results": {"notes": ["The formation energy is relative to bcc Nb, ferromagnetic fcc Co (lower in r²SCAN than its usual form), fcc Rh and tetragonal In.", "It has no gap, as the valence and conduction bands overlap, by at least 0.22 eV."]}, "run_times": {"relaxation_and_ground_state": ["The learned potential PET-OMat, first guess at the structure, which DFT may not use (4 atoms): 9 s on 4 vCPUs (AMD EPYC).", "r²SCAN single point, 6 runs: from 5 s (4 atoms, 9×9×9 k-mesh, light settings) to 19 s (8 atoms, 512 k-points, spin-polarised, light settings) on 4 vCPUs, summing to 61 s.", "r²SCAN single point, 4 runs (spin-polarised): from 11 s (16 atoms, 256 k-points, light settings) to 51 s (16 atoms, 1,024 k-points) on 16 vCPUs (AMD EPYC), summing to 91 s.", "r²SCAN relaxation (4 atoms, 9×9×9 k-mesh, spin-polarised, 6 steps): 20 s on 4 vCPUs (Intel Xeon).", "r²SCAN relaxation, 4 runs (spin-polarised): from 6 s (4 atoms, 15×15×15 k-mesh, 2 steps) to 4.2 min (16 atoms, 1,024 k-points, 4 steps) on 16 vCPUs, summing to 4.9 min.", "r²SCAN single point with band energies, 5 runs (4 atoms, 16×16×16 k-mesh, spin-polarised): from 14 s (bands at 4 k-points) to 59 s (bands at 132 k-points) on 4 vCPUs, summing to 2.7 min.", "r²SCAN single point with band energies (4 atoms, 16×16×16 k-mesh, bands at 377 k-points, spin-polarised): 10 s on 16 vCPUs (AMD EPYC).", "Together these used 2.0 vCPU-hours."]}}